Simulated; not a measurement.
{"formula": "CaS", "space_group": "Fm-3m", "property": "the optical frequencies, with the atoms that move in each", "method": {"name": "lattice dynamics at Γ, starting from the crystal as relaxed in vdW-DF2", "program": "VASP 6.6.1", "run_in": "vdW-DF2", "as_run": ["VASP calculated the vibrations at Γ from displacements in vdW-DF2, for the relaxed crystal."], "in_general": "The harmonic frequencies at the zone centre of the primitive cell are calculated in the ground state's own method and magnetic order, for a metal or an insulator. They leave out the longitudinal shift, anharmonicity and the rest of the zone, so they can't show that a crystal is stable. Against 15 or more crystals' measurements, r²SCAN's and HSE06's highest frequency was typically 2 or 3% off, more if soft. Our DFT code gives the force constants, or VASP the forces on displaced atoms, from which our own scripts take them. The scripts impose the crystal's symmetry and the acoustic sum rule, and find the modes."}, "notes": ["VASP calculated the vibrations at Γ from displacements in vdW-DF2, for the relaxed crystal."], "structure": {"cell": {"a": 5.777}, "sites": [["Ca", "4a", 0, 0, 0], ["S", "4b", 0.5, 0.5, 0.5]], "relaxed_in": "vdW-DF2", "starting_structure": "a measured one from the Crystallography Open Database"}, "values": {"lowest_optical_vibration_at_Γ_in_cm⁻¹": 210, "highest_vibration_at_Γ_without_the_longitudinal_shift_in_cm⁻¹": 210}, "notes_on_the_results": {"notes": ["Optical vibrations at Γ in cm⁻¹: 210 (×3). Its kinetic energy is 56% S and 44% Ca. In a polar crystal these are the transverse frequencies.", "Each element's frequency in cm⁻¹, if one of its atoms moved in every primitive cell, all in step, with the other atoms held, as a root mean square over sites and directions: Ca 140 and S 157. The root mean square of all the frequencies at Γ, with the three acoustic ones as zero, is 149 cm⁻¹."]}, "run_times": {"this_calculation": ["VASP, vdW-DF2 forces in one displaced cell for Γ phonons, 2 runs (2 atoms, 6×6×6 k-mesh): 21 to 23 s each on 16 vCPUs (AMD EPYC)."]}}